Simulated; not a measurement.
{"formula": "KNiIrF6", "space_group": "Imma", "property": "band gap", "method": {"name": "HSE06, without phonons or spin–orbit coupling, but for the values that name the coupling", "program": "dft", "known_error": "In our tests on 44 magnetic insulators of 3d metals, HSE06 missed the measured gap, mostly an edge of absorption, by 0.7 eV on average, and was usually too wide."}, "notes": ["Excitations within a partly filled d shell can absorb light far below this gap.", "That is with the moments along c, and is only an estimate, since a magnet's band edges may be other states in the two methods.", "Coordinates of k are in the reciprocal axes of the conventional cell.", "The remaining notes are on the crystal's structure and ground state.", "r²SCAN+U can choose the wrong magnetic order, or give one to a crystal that really has none."], "structure": {"cell": {"a": 7.109, "b": 7.284, "c": 10.345}, "sites": [["K", "4e", 0, 0.25, 0.6672], ["Ni", "4a", 0, 0, 0], ["Ir", "4c", 0.25, 0.25, 0.25], ["F", "4e", 0, 0.25, 0.341], ["F", "4e", 0, 0.25, 0.9336], ["F", "16j", 0.2057, 0.0375, 0.1309]], "relaxed_in": "r²SCAN+U (U = 2.4 eV on Ni)", "starting_structure": "a calculated one from the Alexandria database"}, "values": {"band_gap_eV": 3.99, "gap_type": "direct", "valence_top_at": "zone-boundary point k = (0, 0, 1)", "conduction_bottom_at": "zone-boundary point k = (0, 0, 1)", "least_direct_gap_eV": 3.99, "band_gap_with_spin_orbit_eV": 3.78, "sizes_of_the_largest_moments_within_atomic_spheres_μB": {"Ni": 1.74}}, "ground_state": {"method": "r²SCAN+U", "program": "dft", "energy_above_hull_meV_per_atom": 61, "band_gap_eV": 2.34, "band_gap_with_spin_orbit_eV": 2.13, "magnetic_order": "antiferromagnetic"}, "notes_on_the_results": {"notes": ["The gap with spin–orbit coupling is HSE06's, less the 0.21 eV that the coupling takes from the gap in r²SCAN+U on this structure."]}, "run_times": {"this_property": ["HSE06 single point with band energies (18 atoms, 3×3×3 k-mesh, bands at 4 k-points, spin-polarised): 60 s on 16 vCPUs (Intel Xeon)."]}}